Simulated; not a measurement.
{"formula": "Al2WO6", "space_group": "P4_2/mnm", "property": "core-level binding energy in X-ray photoemission", "of": {"line": "O 1s"}, "method": {"name": "HSE06 without the valence electrons' spin–orbit coupling, with a core electron taken out of one atom in a supercell of 72 atoms, and the valence electrons relaxed (ΔSCF)", "program": "dft", "known_error": "In our tests without moments, this calculation in HSE06 missed 25 measured lines of B to Ti by 0.45 eV on average, mostly on the low side."}, "notes": ["The hole leaves the supercell charged. The DFT code adds 0.52 eV for its periodic images, with the electrons' permittivity of 4.3 to 4.8 that it gives in r²SCAN.", "Counted from the valence band's top, an energy tells as much of that top as of the atom's charge, and a spectrum that is counted from the Fermi level would lie higher.", "The sites of O are numbered as the structure lists them, and a value without a site is the mean over its atoms.", "The energies are the calculation's own, with no measured line to set their scale. In the supercell, the DFT code's search for a lower state of the electrons was off. Satellites, vibrations and surfaces are left out.", "The remaining notes are on the crystal's structure and ground state.", "The gap in r²SCAN is typically 20 to 30% too narrow, by our tests."], "values": {"binding_energy_from_the_valence_band_top_eV": 527.45, "binding_energy_from_the_valence_band_top_by_site_eV": {"O1": 527.33, "O2": 527.51}, "counted_from": "the valence band's top"}, "structure": {"cell": {"a": 4.486, "c": 8.604}, "sites": [["Al", "4e", 0, 0, 0.3359], ["W", "2a", 0, 0, 0], ["O", "4f", 0.3048, 0.3048, 0], ["O", "8j", 0.3017, 0.3017, 0.3338]], "relaxed_in": "r²SCAN", "starting_structure": "a calculated one from the Alexandria database"}, "ground_state": {"method": "r²SCAN", "program": "dft", "energy_above_hull_meV_per_atom": 13, "magnetic_order": "none"}, "notes_on_the_results": {"notes": ["The same calculation in plain r²SCAN gives a mean of 528.86 eV. Part of that difference is the core's own, and alike in all of the element's crystals."]}, "run_times": {"this_property": ["HSE06 single point (18 atoms, 36 k-points): 11 s on 16 vCPUs (AMD EPYC).", "r²SCAN DFPT permittivity and Born charges with their ground state (18 atoms, 100 k-points, further k-points of its own for the field's response): 19 s on 16 vCPUs (AMD EPYC).", "pydefect, image-charge correction: 1 s on 4 vCPUs (AMD EPYC).", "HSE06 ΔSCF core-level binding energy from a ground state and a spin-polarised core-hole run, 2 runs (72 atoms, 9 k-points): 13 to 20 min each on 16 vCPUs (Intel Xeon).", "r²SCAN single point (18 atoms, 36 k-points): 6 s on 4 vCPUs (AMD EPYC).", "r²SCAN ΔSCF core-level binding energy from a ground state and a spin-polarised core-hole run, 2 runs (72 atoms, 9 k-points): 38 to 74 s each on 16 vCPUs.", "Together these used 9.4 vCPU-hours."]}}